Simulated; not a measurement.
{"formula": "C18H10Cl2CuN4", "space_group": "P-1", "property": "electric field gradients and quadrupole couplings", "method": {"name": "r²SCAN+rVV10", "program": "dft", "known_error": "In our tests on 74 crystals, none a known magnet or with a U, 83 quadrupole couplings lay typically 10% from the measured ones, but small ones can be far off, and in four salts with nearly degenerate d orbitals Fe's Mössbauer splittings were mostly 1.6 to 3 times too large."}, "notes": ["The gradients are for atoms at rest. Vzz is the tensor's principal value of largest size. A coupling is the size of eQVzz/h, for the isotope's tabulated quadrupole moment Q (Stone, IAEA, INDC(NDS)-0833, 2021). A site's number counts its element's sites in the structure's order.", "The gradients are those of the magnetic state, whose order, uneven filling of the orbitals or slight distortion can give a site a gradient or an asymmetry that the structure's symmetry forbids. Where it makes a site's atoms differ, the largest is given. An NQR line leaves out the hyperfine field of that order, which would split it.", "Our tests had no ²H, and no ¹⁴N in a molecule. Where water or a CH₃, NH₃ or NH₄ group turns, a measured coupling is an average, and can be far smaller.", "The remaining notes are on the crystal's structure and ground state.", "r²SCAN binds monovalent Cu in halides too weakly against divalent Cu and the metal, by 0.3 to 0.5 eV for each Cu atom in our tests against measurement. So it makes the real CuCl, CuBr and CuI unstable, and halides with less Cu too stable.", "Without a U, the gap in r²SCAN+rVV10 of a compound with moments on an open d shell can be several times too narrow.", "r²SCAN+rVV10 can choose the wrong magnetic order, or give one to a crystal that really has none."], "caution": "Some of these results are doubtful; see the notes after them.", "structure": {"cell": {"a": 7.025, "b": 7.803, "c": 14.499, "alpha": 99.94, "beta": 100.62, "gamma": 98.34}, "sites": [["Cu", "2i", 0.2397, 0.4488, 0.4833], ["C", "2i", 0.01, 0.6043, 0.7005], ["C", "2i", 0.063, 0.399, 0.8439], ["C", "2i", 0.0647, 0.6789, 0.2489], ["C", "2i", 0.0763, 0.8541, 0.6388], ["C", "2i", 0.0915, 0.5756, 0.3182], ["C", "2i", 0.1344, 0.6832, 0.7894], ["C", "2i", 0.1574, 0.5812, 0.8644], ["C", "2i", 0.1663, 0.8539, 0.2724], ["C", "2i", 0.2058, 0.9415, 0.7247], ["C", "2i", 0.2028, 0.3746, 0.9948], ["C", "2i", 0.233, 0.8574, 0.8011], ["C", "2i", 0.2352, 0.2728, 0.066], ["C", "2i", 0.2833, 0.9174, 0.3626], ["C", "2i", 0.2921, 0.5586, 0.0163], ["C", "2i", 0.3014, 0.805, 0.4277], ["C", "2i", 0.3491, 0.3505, 0.1548], ["C", "2i", 0.4089, 0.6341, 0.1089], ["C", "2i", 0.4365, 0.5323, 0.1766], ["N", "2i", 0.0215, 0.3096, 0.3724], ["N", "2i", 0.0873, 0.2986, 0.9085], ["N", "2i", 0.2099, 0.6376, 0.4057], ["N", "2i", 0.2672, 0.6589, 0.9499], ["H", "2i", 0.0487, 0.9177, 0.5782], ["H", "2i", 0.1496, 0.9358, 0.2193], ["H", "2i", 0.1665, 0.134, 0.0481], ["H", "2i", 0.2801, 0.0752, 0.7289], ["H", "2i", 0.3291, 0.9211, 0.8696], ["H", "2i", 0.3603, 0.0533, 0.3839], ["H", "2i", 0.3748, 0.2746, 0.2103], ["H", "2i", 0.3918, 0.8494, 0.4991], ["H", "2i", 0.4735, 0.7735, 0.1235], ["H", "2i", 0.4757, 0.4111, 0.7517], ["Cl", "2i", 0.2288, 0.2333, 0.5671], ["Cl", "2i", 0.4659, 0.6336, 0.606]], "relaxed_in": "r²SCAN+rVV10", "starting_structure": "a measured one from the Crystallography Open Database"}, "values": {"sites": {"Cu": {"Vzz_1e21_V_per_m2": -8.82, "asymmetry": 0.09, "Vzz_axis": "at 89° to its shortest bond (to N)", "isotope": "63Cu", "quadrupole_coupling_size_MHz": 46.9, "highest_NQR_line_MHz": 23.5}, "C1": {"Vzz_1e21_V_per_m2": 2.31, "asymmetry": 0.98}, "C2": {"Vzz_1e21_V_per_m2": 2.46, "asymmetry": 0.33}, "C3": {"Vzz_1e21_V_per_m2": 2.48, "asymmetry": 0.26}, "C4": {"Vzz_1e21_V_per_m2": 3.75, "asymmetry": 0.81}, "C5": {"Vzz_1e21_V_per_m2": -2.22, "asymmetry": 0.96}, "C6": {"Vzz_1e21_V_per_m2": 2.48, "asymmetry": 0.24}, "C7": {"Vzz_1e21_V_per_m2": 2.45, "asymmetry": 0.3}, "C8": {"Vzz_1e21_V_per_m2": 3.84, "asymmetry": 0.16}, "C9": {"Vzz_1e21_V_per_m2": 3.04, "asymmetry": 0.11}, "C10": {"Vzz_1e21_V_per_m2": 2.6, "asymmetry": 0.73}, "C11": {"Vzz_1e21_V_per_m2": 3.9, "asymmetry": 0.14}, "C12": {"Vzz_1e21_V_per_m2": 2.87, "asymmetry": 0.38}, "C13": {"Vzz_1e21_V_per_m2": 3.27, "asymmetry": 0.19}, "C14": {"Vzz_1e21_V_per_m2": 2.63, "asymmetry": 0.72}, "C15": {"Vzz_1e21_V_per_m2": 3.66, "asymmetry": 0.78}, "C16": {"Vzz_1e21_V_per_m2": 3.41, "asymmetry": 0.16}, "C17": {"Vzz_1e21_V_per_m2": 2.68, "asymmetry": 0.42}, "C18": {"Vzz_1e21_V_per_m2": 3.49, "asymmetry": 0.15}, "N1": {"Vzz_1e21_V_per_m2": -5.5, "asymmetry": 0.03, "isotope": "14N", "quadrupole_coupling_size_MHz": 2.72, "highest_NQR_line_MHz": 2.06}, "N2": {"Vzz_1e21_V_per_m2": -9.89, "asymmetry": 0.37, "isotope": "14N", "quadrupole_coupling_size_MHz": 4.89, "highest_NQR_line_MHz": 4.12}, "N3": {"Vzz_1e21_V_per_m2": -5.38, "asymmetry": 0.03, "isotope": "14N", "quadrupole_coupling_size_MHz": 2.66, "highest_NQR_line_MHz": 2.01}, "N4": {"Vzz_1e21_V_per_m2": -9.93, "asymmetry": 0.36, "isotope": "14N", "quadrupole_coupling_size_MHz": 4.91, "highest_NQR_line_MHz": 4.12}, "H1": {"Vzz_1e21_V_per_m2": 2.7, "asymmetry": 0.04, "isotope": "2H", "quadrupole_coupling_size_MHz": 0.186, "highest_NQR_line_MHz": 0.142}, "H2": {"Vzz_1e21_V_per_m2": 2.85, "asymmetry": 0.02, "isotope": "2H", "quadrupole_coupling_size_MHz": 0.197, "highest_NQR_line_MHz": 0.149}, "H3": {"Vzz_1e21_V_per_m2": 2.86, "asymmetry": 0.06, "isotope": "2H", "quadrupole_coupling_size_MHz": 0.197, "highest_NQR_line_MHz": 0.151}, "H4": {"Vzz_1e21_V_per_m2": 2.85, "asymmetry": 0.06, "isotope": "2H", "quadrupole_coupling_size_MHz": 0.197, "highest_NQR_line_MHz": 0.151}, "H5": {"Vzz_1e21_V_per_m2": 2.83, "asymmetry": 0.03, "isotope": "2H", "quadrupole_coupling_size_MHz": 0.196, "highest_NQR_line_MHz": 0.148}, "H6": {"Vzz_1e21_V_per_m2": 2.75, "asymmetry": 0.07, "isotope": "2H", "quadrupole_coupling_size_MHz": 0.19, "highest_NQR_line_MHz": 0.146}, "H7": {"Vzz_1e21_V_per_m2": 2.83, "asymmetry": 0.04, "isotope": "2H", "quadrupole_coupling_size_MHz": 0.196, "highest_NQR_line_MHz": 0.149}, "H8": {"Vzz_1e21_V_per_m2": 2.83, "asymmetry": 0.06, "isotope": "2H", "quadrupole_coupling_size_MHz": 0.196, "highest_NQR_line_MHz": 0.15}, "H9": {"Vzz_1e21_V_per_m2": 2.91, "asymmetry": 0.06, "isotope": "2H", "quadrupole_coupling_size_MHz": 0.201, "highest_NQR_line_MHz": 0.154}, "H10": {"Vzz_1e21_V_per_m2": 2.71, "asymmetry": 0.04, "isotope": "2H", "quadrupole_coupling_size_MHz": 0.187, "highest_NQR_line_MHz": 0.142}, "Cl1": {"Vzz_1e21_V_per_m2": 14.1, "asymmetry": 0.19, "isotope": "35Cl", "quadrupole_coupling_size_MHz": 27.8, "highest_NQR_line_MHz": 14.0}, "Cl2": {"Vzz_1e21_V_per_m2": 12.0, "asymmetry": 0.6, "isotope": "35Cl", "quadrupole_coupling_size_MHz": 23.8, "highest_NQR_line_MHz": 12.6}}}, "ground_state": {"method": "r²SCAN+rVV10", "program": "dft", "energy_above_hull_meV_per_atom": 233, "magnetic_order": "antiferromagnetic"}, "notes_on_the_results": {"notes": ["By Löwdin's projections, Cu's d orbitals hold 9.37 electrons, and dxy + dx²−y² − (dxz + dyz)/2 − dz² is −0.52, with z along the axis of Vzz. These counts move charge from anions to cations, so they compare only between sites with like neighbours, and to about 0.03 electron. A positive imbalance makes Vzz more positive, but uneven p orbitals, which aren't counted, often outweigh it.", "Where the asymmetry is near 1, Vzz's sign and axis say little."]}, "run_times": {"this_property": ["r²SCAN+rVV10 single point with electric field gradients (70 atoms, 60 k-points, spin-polarised): 5.5 min on 16 vCPUs (Intel Xeon).", "r²SCAN+rVV10 single point (70 atoms, 60 k-points, spin-polarised): 6.5 min on 16 vCPUs (Intel Xeon).", "Together these used 3.2 vCPU-hours."]}}